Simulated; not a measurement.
{"formula": "Ca3CoRhO6", "space_group": "C2/c", "property": "orbital make-up of the electronic states", "method": {"name": "r²SCAN+U (U = 2.3 eV on Co), with Löwdin's projections of the states", "program": "our DFT code", "known_error": "In our tests on eleven compounds of Cr to Ni, VASP's U, which acts on other orbitals than our DFT code's, gave the d states 1 to 9 points more of the valence edge, in one made the lowest empty state another band's, and moved the d states' centre up by up to 0.4 eV and the anion's p down by up to 0.6 in the five where those were compared, while another choice of orbitals often changes a share by 10 to 60% of itself."}, "notes": ["Our DFT code projects the states on free atoms' orbitals, made orthogonal by Löwdin's method, and our own script averages over energy, so counts and shares are approximate.", "A shell's centre is the mean energy of the middle 80% of its filled states, over all its element's atoms, and its marks are the means around their 10% and 90% points. Its count includes its share of the bonds, so a formally empty shell has one too.", "What a shell has below the lowest energy that is counted, as in the 2s bands of N, O and F, is left out, so its count can be short.", "Energies are from the valence-band top, and states are counted down to −12 eV. A shell may have gaps between its marks, so its centre is a mean and needn't be a level. Weight in a distant band can pull a mark far out, and the centre too.", "The U lowers the filled states of the shell that it acts on and raises the empty ones, so these figures depend on its size.", "The shares of the highest filled and the lowest empty state are means over any states that are degenerate with them. Those within 0.3 eV can differ, since a flatter band nearby can outweigh that state.", "The rest of the states lies in shells that aren't named, such as most elements' outer s, or in no orbital, as between the atoms. Most metals' empty p shells aren't projected on, so their neighbours' counts and shares take in part of that weight.", "The empty d shell of Ca is projected on for the shares, and not for the counts.", "The d shell of Ca is wide enough to take in part of the neighbours' states, so its weight in the filled states can be too high.", "The remaining notes are on the crystal's structure and ground state.", "r²SCAN+U can choose the wrong magnetic order, or give one to a crystal that really has none."], "caution": "The crystal's structure or ground state is in some doubt; see the notes after the results.", "values": {"filled_shells": {"Co 3d": {"electrons_per_atom": 7.2, "centre_eV": -3.71, "lower_mark_eV": -5.9, "upper_mark_eV": -1.1}, "Rh 4d": {"electrons_per_atom": 7.0, "centre_eV": -3.57, "lower_mark_eV": -6.0, "upper_mark_eV": -0.3}, "O 2p": {"electrons_per_atom": 5.2, "centre_eV": -3.18, "lower_mark_eV": -5.6, "upper_mark_eV": -1.1}}, "shares_within_0.3_eV_of_the_valence_band_top_percent": {"Rh 4d": 46, "O 2p": 45, "Co 3d": 4, "Ca 3d": 2, "the rest": 3}, "shares_within_0.3_eV_of_the_conduction_band_bottom_percent": {"Rh 4d": 53, "O 2p": 29, "Co 3d": 14, "Ca 3d": 2, "the rest": 2}, "shares_of_the_highest_filled_state_percent": {"O 2p": 47, "Rh 4d": 44, "Co 3d": 6, "Ca 3d": 1, "the rest": 3}, "shares_of_the_lowest_empty_state_percent": {"Rh 4d": 57, "O 2p": 38, "Ca 3d": 3, "the rest": 2}}, "structure": {"cell": {"a": 8.868, "b": 9.148, "c": 6.443, "beta": 92.6}, "sites": [["Ca", "4e", 0, 0.1182, 0.25], ["Ca", "8f", 0.1812, 0.4345, 0.3879], ["Co", "4e", 0, 0.7602, 0.25], ["Rh", "4c", 0.25, 0.25, 0], ["O", "8f", 0.0602, 0.3538, 0.0512], ["O", "8f", 0.1229, 0.0784, 0.9117], ["O", "8f", 0.222, 0.3139, 0.7037]], "relaxed_in": "r²SCAN+U (U = 2.3 eV on Co)", "starting_structure": "a calculated one from the Materials Project"}, "ground_state": {"method": "r²SCAN+U", "program": "our DFT code", "energy_above_hull_meV_per_atom": 20, "magnetic_order": "antiferromagnetic"}, "notes_on_the_results": {"notes": ["The remaining notes are on the crystal's structure and ground state.", "The electrons with a U may settle in several states, and this is the lowest that a search found in this cell.", "The crystal has moments on Rh, which has no U, and in our tests on such compounds so narrow a gap in r²SCAN+U was typically a seventh of HSE06's.", "The ground state leaves out spin–orbit coupling, which is strong on Rh, and can change or remove the moments, and with them the order and any gap."]}, "run_times": {"this_property": ["Our DFT code, r²SCAN+U single point with density of states, 2 runs (44 atoms, 80 k-points, 378-point k-mesh for the density of states, spin-polarised): 4.2 to 4.7 min each on 16 vCPUs (AMD EPYC).", "Of these, the runs added for the analysis of the shells (methods run: r²SCAN+U) used 67 vCPU-minutes.", "Of these, the runs added for the analysis of the band edges (methods run: r²SCAN+U) used 75 vCPU-minutes.", "A calculation may also rest on runs that weren't added for it."]}}